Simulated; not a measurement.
{"formula": "CaZr4S8", "space_group": "R-3m", "property": "electric field gradients and quadrupole couplings", "method": {"name": "r²SCAN", "program": "dft", "known_error": "In our tests on 74 crystals, 83 quadrupole couplings of various elements lay typically 10% from the measured ones, and within 25% four times in five, though small ones can be far off."}, "notes": ["The gradients are for atoms at rest. Vzz is the tensor's principal value of largest size. A coupling is the size of eQVzz/h, for the isotope's tabulated quadrupole moment Q (Stone, IAEA, INDC(NDS)-0833, 2021). A site's number counts its element's sites in the structure's order."], "caution": "Some of these results are doubtful; see the notes after them.", "structure": {"cell": {"a": 7.305, "c": 19.978}, "sites": [["Ca", "3a", 0, 0, 0], ["Zr", "3b", 0, 0, 0.5], ["Zr", "9d", 0.5, 0, 0.5], ["S", "6c", 0, 0, 0.2399], ["S", "18h", 0.1655, 0.8345, 0.5757]], "relaxed_in": "r²SCAN", "starting_structure": "a guess, made by putting other elements into another crystal's structure, and relaxing or resizing it with learned potentials"}, "values": {"sites": {"Ca": {"Vzz_1e21_V_per_m2": -0.76, "asymmetry": 0.0, "isotope": "43Ca", "quadrupole_coupling_size_MHz": 0.753, "highest_NQR_line_MHz": 0.161}, "Zr1": {"Vzz_1e21_V_per_m2": -2.29, "asymmetry": 0.0, "isotope": "91Zr", "quadrupole_coupling_size_MHz": 9.74, "highest_NQR_line_MHz": 2.92}, "Zr2": {"Vzz_1e21_V_per_m2": -2.52, "asymmetry": 0.36, "isotope": "91Zr", "quadrupole_coupling_size_MHz": 10.7, "highest_NQR_line_MHz": 3.14}, "S1": {"Vzz_1e21_V_per_m2": -0.27, "asymmetry": 0.0, "Vzz_axis": "along c", "isotope": "33S", "quadrupole_coupling_size_MHz": 0.456, "highest_NQR_line_MHz": 0.228}, "S2": {"Vzz_1e21_V_per_m2": 0.62, "asymmetry": 0.84, "Vzz_axis": "at 14° to its shortest bond (to Zr)", "isotope": "33S", "quadrupole_coupling_size_MHz": 1.03, "highest_NQR_line_MHz": 0.575}}}, "ground_state": {"method": "r²SCAN", "program": "dft", "energy_above_hull_meV_per_atom": 0, "magnetic_order": "none"}, "notes_on_the_results": {"notes": ["By Löwdin's projections, S1's p orbital along the axis of Vzz holds 1.57 electrons, and the two across it 1.54 each on average; S2's p orbital along the axis of Vzz holds 1.56 electrons, and the two across it 1.57 each on average. These counts move charge from anions to cations, so they compare only between sites with like neighbours, and to about 0.03 electron. In our tests an imbalance of under 0.2 electron followed the gradient poorly.", "At Ca, Zr1 and Zr2, a coarser mesh of k-points may change the gradient by up to a quarter, or by 0.04 × 10²¹ V/m² where it is small.", "Where the asymmetry is near 1, Vzz's sign and axis say little."]}, "run_times": {"this_property": ["r²SCAN single point with electric field gradients (13 atoms, 9×9×9 k-mesh): 11 s on 16 vCPUs (AMD EPYC).", "r²SCAN single point with electric field gradients (13 atoms, 7×7×7 k-mesh): 17 s on 4 vCPUs (AMD EPYC).", "r²SCAN single point (13 atoms, 7×7×7 k-mesh): 26 s on 4 vCPUs (AMD EPYC).", "Together these used 5.8 vCPU-minutes."]}}